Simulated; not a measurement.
{"formula": "YCuO2", "space_group": "P6_3/mmc", "property": "point defect", "of": {"defect": "Cu vacancy"}, "method": {"name": "r²SCAN supercell at one k-point, searched from several starting structures in PBEsol, corrected for its size, and set against HSE06's band edges", "program": "VASP 6.6.1, with our DFT code for the band edges and the permittivity, and pydefect 0.10.1 for the correction", "known_error": "This sort of defect wasn't checked systematically, but donors' levels deeper than 0.1 eV were 0.4 eV from measured ones on average, and anion vacancies' 0.6 eV, and localised holes were up to 0.8 eV too deep; formation energies were 0.5 eV off for Schottky and Frenkel pairs, nearly all in halides, and a like calculation of neutral oxygen vacancies was 0.8 eV off."}, "notes": ["Charges from +1 to −1 were calculated, in a supercell of 72 atoms whose images lie 10.6 Å apart. There, at one mean-value k-point, away from Γ, VASP relaxed eight defect structures with PBEsol, and then, with r²SCAN, the best at each charge that the defect held. A relaxation stops, often at its first step in the second functional, once it is predicted to gain under 4 meV more in the first or 8 meV in the second, and that gain is counted. One that runs out of steps may have up to 50 meV left. The size correction (after Kumagai and Oba) uses a static permittivity of 7.7 to 11.6 by axis.", "The remaining notes are on the crystal's structure and ground state.", "r²SCAN binds monovalent Cu in oxides too weakly against divalent Cu and the metal, by about 0.1 eV for each Cu atom in our test against measurement. So it makes Cu₂O unstable against CuO and Cu, though the real one is stable.", "r²SCAN puts Cu's and Ag's filled d levels too high, so such a compound's gap is typically 0.8 to 1.5 eV too narrow, and can close."], "caution": "Some of these results are doubtful; see the notes after them.", "values": {"host_band_gap_eV": 3.95, "stable_charges": [0, -1], "further_charges_may_be_stable": true, "transition_levels": [{"charges": "0/-1", "above_valence_band_eV": 0.58, "below_conduction_band_eV": 3.37, "kind": "hole localised at the defect"}], "formation_energy_with_fermi_level_at_valence_band_top_eV": {"0": 1.9, "-1": 2.48}, "formation_energy_with_fermi_level_in_mid_gap_eV": 0.51, "growth_for_these_energies": {"favours_the_defect": "most", "chemical_potentials_from_elements_at_0_K_eV": {"Cu": 0.0}, "in_equilibrium_with": ["the phases into which the crystal would decompose, in its place", "solid CuO from the Materials Project", "solid Y₂O₃ from the Materials Project"]}, "unpaired_electrons": {"0": 1, "-1": 0}, "capture_of_a_carrier": {"charge_before": 0, "captures": "electron", "zero_phonon_line_eV": 3.37, "relaxation_energy_eV": 0.52, "mean_phonon_energy_meV": 60, "huang_rhys_factor": 8.8, "classical_barrier_to_nonradiative_capture_eV": 3.85, "emission_peak_if_radiative_eV": 2.84, "emission_width_at_300_K_eV": 0.46}}, "structure": {"cell": {"a": 3.533, "c": 11.329}, "sites": [["Y", "2a", 0, 0, 0], ["Cu", "2c", "1/3", "2/3", 0.25], ["O", "4f", "1/3", "2/3", 0.0904]], "relaxed_in": "r²SCAN", "starting_structure": "a calculated one from the Materials Project"}, "ground_state": {"method": "r²SCAN", "program": "our DFT code", "energy_above_hull_meV_per_atom": 20, "magnetic_order": "none"}, "notes_on_the_results": {"notes": ["Aligned by the mean electrostatic potential, HSE06's valence-band top lies 0.72 eV below r²SCAN's, and its conduction-band bottom 0.22 eV above r²SCAN's, whose gap is 3.00 eV with the supercell's settings. Unless it is said below, a deep level stays put while those edges move, so its depth changes by that edge's shift.", "At the level (0/−1) the hole is localised on a single Cu (one with 2 O neighbours). Its energy is taken from the orbital that it empties, in the distorted cell with that orbital filled, since r²SCAN would spread it out, and moves with the valence-band top from r²SCAN to HSE06. It isn't known whether the defect can turn positive, since no starting structure put a second hole into the first one's distortion.", "At a charge of −1, its 2 nearest O (at first 1.81 Å away) move about 0.05 Å outwards. At a charge of 0 the defect has the localised hole. 72% of its orbital is on one Cu, with 19% in all on two O nearby. The Cu's 2 bonds to O, of 1.81 Å, shorten by 0.05 Å.", "These energies put the crystal 20 meV per atom above its competing phases of other formulas, which is within the functional's error, so it is taken as level with them, which narrows the chemical potentials' range or fixes them.", "At a charge of 0 the defect can capture an electron from the conduction-band bottom, which frees 3.37 eV. The atoms then move, by 2.1 amu^½ Å in mass-weighted distance, and give 0.52 eV to phonons, so the emission peaks at 2.84 eV. Of that relaxation, 0.19 eV is the correction for the cell's size, mostly for the ions' polarisation beyond it. The motion and its forces are only those within the cell. By the forces that set off that motion, the phonons' mean energy is 60 meV, and so the Huang–Rhys factor is 8.8. That makes the band 0.42 eV wide at half its height in the cold, and 0.46 eV at 300 K. The two states' parabolas cross 3.8 eV up, which is the classical barrier to capture without light. Any error in HSE06's gap passes into these energies. Stiff modes rule the phonons' mean energy, so the Huang–Rhys factor is a lower bound. The electron is taken from its band's edge, though by this method it first traps itself in this crystal, by perhaps 0.81 eV, which would lower the zero-phonon line by as much. In our tests in GaN, this method's emission peaks were 0.15 to 0.9 eV too low.", "By this method a hole also traps itself in the perfect crystal, by 0.19 eV, so no more than the rest of its depth binds it to the defect.", "With the Fermi level at the valence-band top, the formation energy is 4.72 eV at a charge of +1. By these runs that charge is never stable, and in a larger cell the defect may not keep it.", "O₂ is taken as no richer than at 1000 K and 1 bar, and all else is at 0 K. With the Fermi level less than 1.47 eV below the conduction-band bottom its energy is below zero, so it would form until it had pushed the Fermi level back.", "HSE06 often makes so wide a gap too narrow, by a few tenths of an eV or, in the widest, by over 2 eV, so levels may lie further from one edge or both than is given, and one just inside the true gap may be missed. The edges' error also passes into the formation energies of charged states, and of those with a shallow or localised carrier."]}, "run_times": {"this_property": ["Our DFT code, r²SCAN single point (8 atoms, 98 k-points): 5 s on 4 vCPUs (Intel Xeon 6975P-C).", "Our DFT code, HSE06 single point with band energies (8 atoms, 98 k-points, bands at 2 k-points): 18 s on 16 vCPUs (AMD EPYC).", "Our DFT code, r²SCAN single point with band energies (8 atoms, 192 k-points, bands at 4 k-points): 6 s on 4 vCPUs (AMD EPYC).", "Our DFT code, r²SCAN DFPT Γ-point phonons, permittivity and Born charges with their ground state (8 atoms, 98 k-points, further k-points of its own for the field's response): 65 s on 4 vCPUs (Intel Xeon Platinum 8259CL).", "pydefect, finite-size charge corrections, 10 runs: 2 to 3 s each on 4 vCPUs (AMD EPYC), summing to 27 s.", "Its runs, timed or not, include those on the perfect crystal, and any on an element, but not those behind its hull of competing phases."]}}